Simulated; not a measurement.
{"material": "amorphous Ge₀.₉Ta₀.₁O₁.₇₆N₀.₂ on GaN", "family": "amorphous insulators on GaN and silicon carbide", "design": {"channel": "GaN", "host": "Ge", "guest": "Ta", "share": 0.1, "nitrogen": 0.1}, "what": "one periodic stack of amorphous Ge₀.₉Ta₀.₁O₁.₇₆N₀.₂ and GaN(0001), with two interfaces", "formula": "Ga120Ta4Ge36H18N128O79", "method": "Quenched from the melt with the learned potential PET-MAD, and partly relaxed in r²SCAN with the channel's inner planes held. The barriers use this stack's line-up, HSE06 edges for the channel, and dielectric-dependent PBE0 edges for the vibrating glass. The channel is two mirrored halves, whose backs are capped with hydrogen and face each other across a gap.", "check_against_measurements": {"summary": "Barriers for holes were compared with 18 photoemission values from three groups, mostly of simple oxides on GaN. A change of insulator within one group's values was 0.63 eV off, against 1.03 eV for predicting no change, but among the metal oxides alone it was hardly better than predicting no change. Barriers for electrons failed the same check (1.6 eV off, no better than no change), and oxynitrides, the interface's own dipole and the other properties are unchecked.", "properties": {"barrier for holes": {"bar": "missed, with an error in a change of 0.63 eV, where 0.5 was allowed and predicting no change gives 1.03", "least_change_taken_as_resolved": "0.65 eV"}}, "failed": {"barrier for electrons": "an error in a change of 1.63 eV, against a bar of 0.50 and 1.60 for predicting no change"}}, "caveats": ["By our own rule, a cell is partly crystallised if its cations' strongest Bragg peak is over half a perfect crystal's. Glassy ones have 0.15 to 0.4 of it, and some lie between.", "The hybrid's gaps of these glasses can miss those of real films by about 2 eV either way. Silica's is 9.9 eV against a measured 8.9 (Afanas'ev and Stesmans, 2000), and MgO's barriers on GaN are 2.3 eV for holes and 0.1 for electrons, against a measured 1.2 and 2.8 (Supardan and colleagues, 2019)."], "caution": "Some of these results are doubtful; see the notes after them.", "quench_ps": 13.8, "partly_crystallised": false, "strongest_bragg_peak_of_the_cations": 0.299, "barriers_ev": {"electrons": 1.037, "holes": 1.564}, "r2scan_gap_at_one_k_point_ev": 0.013, "largest_force_left_ev_angstrom": 0.956, "structure_from_learned_potential": {"lattice_angstrom": [[9.567, 5.524, 0.0], [-9.567, 5.524, 0.0], [0.0, 0.0, 49.265]], "sites_fractional": [["Ga", 0.0023, 0.4968, 0.567], ["Ga", 0.1707, 0.8299, 0.5687], ["Ga", 0.0093, 0.002, 0.5713], ["Ga", 0.1683, 0.3271, 0.5669], ["Ga", 0.3343, 0.6569, 0.5732], ["Ga", 0.3342, 0.1636, 0.5659], ["Ga", 0.512, 0.4919, 0.5684], ["Ga", 0.6714, 0.8361, 0.5697], ["Ga", 0.503, 0.9997, 0.5706], ["Ga", 0.6636, 0.3415, 0.5675], ["Ga", 0.8399, 0.6661, 0.5704], ["Ga", 0.8364, 0.168, 0.5678], ["N", 0.1735, 0.662, 0.5565], ["N", 0.3369, 0.9958, 0.5566], ["N", 0.1672, 0.1631, 0.5545], ["N", 0.3419, 0.496, 0.5584], ["N", 0.4983, 0.828, 0.5583], ["N", 0.4983, 0.3274, 0.5529], ["N", 0.673, 0.6688, 0.558], ["N", 0.8405, 0.0024, 0.557], ["N", 0.6694, 0.1723, 0.5575], ["N", 0.8364, 0.5013, 0.556], ["N", 0.0022, 0.8319, 0.5573], ["N", 0.002, 0.331, 0.5552], ["Ga", 0.1687, 0.6664, 0.5169], ["Ga", 0.3341, 0.999, 0.5167], ["Ga", 0.1659, 0.1656, 0.5158], ["Ga", 0.3349, 0.5005, 0.5174], ["Ga", 0.4989, 0.8319, 0.5178], ["Ga", 0.4996, 0.3328, 0.5147], ["Ga", 0.6681, 0.6675, 0.5172], ["Ga", 0.8352, 0.0003, 0.517], ["Ga", 0.6665, 0.1673, 0.5169], ["Ga", 0.8337, 0.5007, 0.5163], ["Ga", 0.0001, 0.8335, 0.5173], ["Ga", 0.9999, 0.3329, 0.5158], ["N", 0.0, 0.5, 0.5038], ["N", 0.1667, 0.8333, 0.5038], ["N", 0.0, 0.0, 0.5038], ["N", 0.1667, 0.3333, 0.5038], ["N", 0.3333, 0.6667, 0.5038], ["N", 0.3333, 0.1667, 0.5038], ["N", 0.5, 0.5, 0.5038], ["N", 0.6667, 0.8333, 0.5038], ["N", 0.5, 0.0, 0.5038], ["N", 0.6667, 0.3333, 0.5038], ["N", 0.8333, 0.6667, 0.5038], ["N", 0.8333, 0.1667, 0.5038], ["Ga", 0.0, 0.5, 0.4641], ["Ga", 0.1667, 0.8333, 0.4641], ["Ga", 0.0, 0.0, 0.4641], ["Ga", 0.1667, 0.3333, 0.4641], ["Ga", 0.3333, 0.6667, 0.4641], ["Ga", 0.3333, 0.1667, 0.4641], ["Ga", 0.5, 0.5, 0.4641], ["Ga", 0.6667, 0.8333, 0.4641], ["Ga", 0.5, 0.0, 0.4641], ["Ga", 0.6667, 0.3333, 0.4641], ["Ga", 0.8333, 0.6667, 0.4641], ["Ga", 0.8333, 0.1667, 0.4641], ["N", 0.1667, 0.6667, 0.4511], ["N", 0.3333, 1.0, 0.4511], ["N", 0.1667, 0.1667, 0.4511], ["N", 0.3333, 0.5, 0.4511], ["N", 0.5, 0.8333, 0.4511], ["N", 0.5, 0.3333, 0.4511], ["N", 0.6667, 0.6667, 0.4511], ["N", 0.8333, 1.0, 0.4511], ["N", 0.6667, 0.1667, 0.4511], ["N", 0.8333, 0.5, 0.4511], ["N", 0.0, 0.8333, 0.4511], ["N", 1.0, 0.3333, 0.4511], ["Ga", 0.1667, 0.6667, 0.4114], ["Ga", 0.3333, 1.0, 0.4114], ["Ga", 0.1667, 0.1667, 0.4114], ["Ga", 0.3333, 0.5, 0.4114], ["Ga", 0.5, 0.8333, 0.4114], ["Ga", 0.5, 0.3333, 0.4114], ["Ga", 0.6667, 0.6667, 0.4114], ["Ga", 0.8333, 1.0, 0.4114], ["Ga", 0.6667, 0.1667, 0.4114], ["Ga", 0.8333, 0.5, 0.4114], ["Ga", 0.0, 0.8333, 0.4114], ["Ga", 1.0, 0.3333, 0.4114], ["N", 0.0, 0.5, 0.3984], ["N", 0.1667, 0.8333, 0.3984], ["N", 0.0, 0.0, 0.3984], ["N", 0.1667, 0.3333, 0.3984], ["N", 0.3333, 0.6667, 0.3984], ["N", 0.3333, 0.1667, 0.3984], ["N", 0.5, 0.5, 0.3984], ["N", 0.6667, 0.8333, 0.3984], ["N", 0.5, 0.0, 0.3984], ["N", 0.6667, 0.3333, 0.3984], ["N", 0.8333, 0.6667, 0.3984], ["N", 0.8333, 0.1667, 0.3984], ["Ga", 0.0, 0.5, 0.3587], ["Ga", 0.1667, 0.8333, 0.3587], ["Ga", 0.0, 0.0, 0.3587], ["Ga", 0.1667, 0.3333, 0.3587], ["Ga", 0.3333, 0.6667, 0.3587], ["Ga", 0.3333, 0.1667, 0.3587], ["Ga", 0.5, 0.5, 0.3587], ["Ga", 0.6667, 0.8333, 0.3587], ["Ga", 0.5, 0.0, 0.3587], ["Ga", 0.6667, 0.3333, 0.3587], ["Ga", 0.8333, 0.6667, 0.3587], ["Ga", 0.8333, 0.1667, 0.3587], ["N", 0.1667, 0.6667, 0.3457], ["N", 0.3333, 1.0, 0.3457], ["N", 0.1667, 0.1667, 0.3457], ["N", 0.3333, 0.5, 0.3457], ["N", 0.5, 0.8333, 0.3457], ["N", 0.5, 0.3333, 0.3457], ["N", 0.6667, 0.6667, 0.3457], ["N", 0.8333, 1.0, 0.3457], ["N", 0.6667, 0.1667, 0.3457], ["N", 0.8333, 0.5, 0.3457], ["N", 0.0, 0.8333, 0.3457], ["N", 1.0, 0.3333, 0.3457], ["H", 0.3333, 1.0, 0.325], ["H", 0.1667, 0.1667, 0.325], ["H", 0.3333, 0.5, 0.325], ["H", 0.5, 0.8333, 0.325], ["H", 0.6667, 0.6667, 0.325], ["H", 0.6667, 0.1667, 0.325], ["H", 0.8333, 0.5, 0.325], ["H", 0.0, 0.8333, 0.325], ["H", 1.0, 0.3333, 0.325], ["Ga", 0.0012, 0.5068, 0.9987], ["Ga", 0.1681, 0.8405, 0.0011], ["Ga", 0.9978, 0.0039, 0.9996], ["Ga", 0.1656, 0.339, 0.0001], ["Ga", 0.3387, 0.6753, 0.9979], ["Ga", 0.3324, 0.1735, 0.9989], ["Ga", 0.4972, 0.5034, 0.0001], ["Ga", 0.6667, 0.842, 0.0011], ["Ga", 0.4996, 0.0078, 0.0022], ["Ga", 0.665, 0.3351, 0.0015], ["Ga", 0.8301, 0.6694, 0.002], ["Ga", 0.8335, 0.1736, 0.0013], ["N", 0.1695, 0.6722, 0.0117], ["N", 0.3304, 0.0068, 0.0133], ["N", 0.163, 0.1694, 0.0128], ["N", 0.3339, 0.508, 0.0129], ["N", 0.5004, 0.8387, 0.0139], ["N", 0.4989, 0.3373, 0.0139], ["N", 0.6656, 0.6727, 0.0124], ["N", 0.8332, 0.005, 0.0139], ["N", 0.6679, 0.1723, 0.0143], ["N", 0.8356, 0.5055, 0.0132], ["N", 0.9974, 0.8362, 0.0129], ["N", 0.0011, 0.3428, 0.0127], ["Ga", 0.1676, 0.6669, 0.052], ["Ga", 0.3329, 0.0016, 0.0528], ["Ga", 0.1664, 0.167, 0.0522], ["Ga", 0.3336, 0.5014, 0.0523], ["Ga", 0.4995, 0.8332, 0.0529], ["Ga", 0.4993, 0.3333, 0.0528], ["Ga", 0.6659, 0.6671, 0.0527], ["Ga", 0.8337, 0.0005, 0.053], ["Ga", 0.6672, 0.1674, 0.0533], ["Ga", 0.8342, 0.5003, 0.0528], ["Ga", 0.9998, 0.8343, 0.0528], ["Ga", 0.0007, 0.335, 0.0525], ["N", 0.0, 0.5, 0.0657], ["N", 0.1667, 0.8333, 0.0657], ["N", 0.0, 0.0, 0.0657], ["N", 0.1667, 0.3333, 0.0657], ["N", 0.3333, 0.6667, 0.0657], ["N", 0.3333, 0.1667, 0.0657], ["N", 0.5, 0.5, 0.0657], ["N", 0.6667, 0.8333, 0.0657], ["N", 0.5, 0.0, 0.0657], ["N", 0.6667, 0.3333, 0.0657], ["N", 0.8333, 0.6667, 0.0657], ["N", 0.8333, 0.1667, 0.0657], ["Ga", 0.0, 0.5, 0.1054], ["Ga", 0.1667, 0.8333, 0.1054], ["Ga", 0.0, 0.0, 0.1054], ["Ga", 0.1667, 0.3333, 0.1054], ["Ga", 0.3333, 0.6667, 0.1054], ["Ga", 0.3333, 0.1667, 0.1054], ["Ga", 0.5, 0.5, 0.1054], ["Ga", 0.6667, 0.8333, 0.1054], ["Ga", 0.5, 0.0, 0.1054], ["Ga", 0.6667, 0.3333, 0.1054], ["Ga", 0.8333, 0.6667, 0.1054], ["Ga", 0.8333, 0.1667, 0.1054], ["N", 0.1667, 0.6667, 0.1184], ["N", 0.3333, 1.0, 0.1184], ["N", 0.1667, 0.1667, 0.1184], ["N", 0.3333, 0.5, 0.1184], ["N", 0.5, 0.8333, 0.1184], ["N", 0.5, 0.3333, 0.1184], ["N", 0.6667, 0.6667, 0.1184], ["N", 0.8333, 1.0, 0.1184], ["N", 0.6667, 0.1667, 0.1184], ["N", 0.8333, 0.5, 0.1184], ["N", 0.0, 0.8333, 0.1184], ["N", 1.0, 0.3333, 0.1184], ["Ga", 0.1667, 0.6667, 0.1582], ["Ga", 0.3333, 1.0, 0.1582], ["Ga", 0.1667, 0.1667, 0.1582], ["Ga", 0.3333, 0.5, 0.1582], ["Ga", 0.5, 0.8333, 0.1582], ["Ga", 0.5, 0.3333, 0.1582], ["Ga", 0.6667, 0.6667, 0.1582], ["Ga", 0.8333, 1.0, 0.1582], ["Ga", 0.6667, 0.1667, 0.1582], ["Ga", 0.8333, 0.5, 0.1582], ["Ga", 0.0, 0.8333, 0.1582], ["Ga", 1.0, 0.3333, 0.1582], ["N", 0.0, 0.5, 0.1711], ["N", 0.1667, 0.8333, 0.1711], ["N", 0.0, 0.0, 0.1711], ["N", 0.1667, 0.3333, 0.1711], ["N", 0.3333, 0.6667, 0.1711], ["N", 0.3333, 0.1667, 0.1711], ["N", 0.5, 0.5, 0.1711], ["N", 0.6667, 0.8333, 0.1711], ["N", 0.5, 0.0, 0.1711], ["N", 0.6667, 0.3333, 0.1711], ["N", 0.8333, 0.6667, 0.1711], ["N", 0.8333, 0.1667, 0.1711], ["Ga", 0.0, 0.5, 0.2109], ["Ga", 0.1667, 0.8333, 0.2109], ["Ga", 0.0, 0.0, 0.2109], ["Ga", 0.1667, 0.3333, 0.2109], ["Ga", 0.3333, 0.6667, 0.2109], ["Ga", 0.3333, 0.1667, 0.2109], ["Ga", 0.5, 0.5, 0.2109], ["Ga", 0.6667, 0.8333, 0.2109], ["Ga", 0.5, 0.0, 0.2109], ["Ga", 0.6667, 0.3333, 0.2109], ["Ga", 0.8333, 0.6667, 0.2109], ["Ga", 0.8333, 0.1667, 0.2109], ["N", 0.1667, 0.6667, 0.2239], ["N", 0.3333, 1.0, 0.2239], ["N", 0.1667, 0.1667, 0.2239], ["N", 0.3333, 0.5, 0.2239], ["N", 0.5, 0.8333, 0.2239], ["N", 0.5, 0.3333, 0.2239], ["N", 0.6667, 0.6667, 0.2239], ["N", 0.8333, 1.0, 0.2239], ["N", 0.6667, 0.1667, 0.2239], ["N", 0.8333, 0.5, 0.2239], ["N", 0.0, 0.8333, 0.2239], ["N", 1.0, 0.3333, 0.2239], ["H", 0.3333, 1.0, 0.2446], ["H", 0.1667, 0.1667, 0.2446], ["H", 0.3333, 0.5, 0.2446], ["H", 0.5, 0.8333, 0.2446], ["H", 0.6667, 0.6667, 0.2446], ["H", 0.6667, 0.1667, 0.2446], ["H", 0.8333, 0.5, 0.2446], ["H", 0.0, 0.8333, 0.2446], ["H", 1.0, 0.3333, 0.2446], ["Ge", 0.3293, 0.3451, 0.9501], ["Ge", 0.824, 0.2789, 0.8287], ["O", 0.9077, 0.6708, 0.8026], ["O", 0.8607, 0.4911, 0.6869], ["O", 0.6991, 0.2251, 0.903], ["O", 0.9083, 0.7036, 0.7236], ["O", 0.691, 0.2041, 0.763], ["O", 0.6457, 0.3388, 0.7191], ["O", 0.3764, 0.7197, 0.8444], ["O", 0.0891, 0.6446, 0.8559], ["Ge", 0.0429, 0.159, 0.7328], ["Ge", 0.2467, 0.6457, 0.8692], ["O", 0.9703, 0.7716, 0.8511], ["Ge", 0.8408, 0.0274, 0.9509], ["O", 0.4166, 0.9249, 0.7427], ["O", 0.9246, 0.2011, 0.7458], ["Ge", 0.1127, 0.7924, 0.878], ["O", 0.4998, 0.0073, 0.8618], ["O", 0.5424, 0.0207, 0.6073], ["O", 0.3725, 0.7141, 0.9609], ["O", 0.3476, 0.1963, 0.6017], ["Ge", 0.1466, 0.3604, 0.9077], ["N", 0.6007, 0.5772, 0.8076], ["N", 0.8697, 0.1749, 0.8052], ["O", 0.9623, 0.9894, 0.7188], ["O", 0.7183, 0.3941, 0.6456], ["O", 0.2822, 0.2644, 0.8056], ["Ge", 0.3938, 0.0754, 0.6787], ["O", 0.8745, 0.6512, 0.6115], ["O", 0.5537, 0.9352, 0.9172], ["O", 0.1896, 0.3596, 0.9634], ["Ge", 0.224, 0.122, 0.7845], ["O", 0.1682, 0.8032, 0.6052], ["O", 0.4938, 0.7338, 0.7354], ["O", 0.1631, 0.1773, 0.757], ["O", 0.9194, 0.4704, 0.7437], ["O", 0.4947, 0.0112, 0.9657], ["Ge", 0.6158, 0.3719, 0.8411], ["O", 0.6521, 0.6198, 0.6462], ["N", 0.5001, 0.496, 0.9614], ["O", 0.3001, 0.3487, 0.9151], ["Ge", 0.6787, 0.0028, 0.6197], ["O", 0.2565, 0.7744, 0.892], ["O", 0.683, 0.9578, 0.7657], ["O", 0.155, 0.9164, 0.744], ["O", 0.8406, 0.1773, 0.6093], ["Ge", 0.0667, 0.9472, 0.8378], ["O", 0.3071, 0.5449, 0.8005], ["O", 0.5218, 0.3835, 0.6785], ["Ge", 0.7532, 0.6155, 0.7847], ["O", 0.1226, 0.2826, 0.7063], ["O", 0.6477, 0.9112, 0.8215], ["O", 0.5887, 0.171, 0.6763], ["Ge", 0.6781, 0.3749, 0.683], ["N", 0.537, 0.4714, 0.8241], ["O", 0.454, 0.4858, 0.7559], ["O", 0.0906, 0.6613, 0.6534], ["O", 0.6261, 0.63, 0.7052], ["Ge", 0.3047, 0.506, 0.6384], ["Ge", 0.3883, 0.0766, 0.8718], ["Ge", 0.5323, 0.8733, 0.8488], ["O", 0.364, 0.1175, 0.7111], ["O", 0.6666, 0.0092, 0.7113], ["Ge", 0.0398, 0.253, 0.6751], ["O", 0.0062, 0.5458, 0.9603], ["O", 0.0062, 0.7318, 0.9077], ["O", 0.3265, 0.1947, 0.9622], ["Ge", 0.7083, 0.5223, 0.6274], ["O", 0.635, 0.4405, 0.9156], ["O", 0.4011, 0.5837, 0.6684], ["Ge", 0.1759, 0.7783, 0.6794], ["O", 0.6204, 0.4526, 0.5965], ["O", 0.0681, 0.0235, 0.6068], ["O", 0.9515, 0.0081, 0.8431], ["O", 0.129, 0.8353, 0.9636], ["O", 0.6507, 0.8873, 0.8738], ["O", 0.3558, 0.8996, 0.6766], ["Ge", 0.9273, 0.596, 0.834], ["Ge", 0.5773, 0.6366, 0.7388], ["O", 0.061, 0.1418, 0.6545], ["O", 0.9468, 0.454, 0.8221], ["Ge", 0.6408, 0.4717, 0.9506], ["Ge", 0.3376, 0.0246, 0.7415], ["Ge", 0.0405, 0.6525, 0.6199], ["O", 0.6607, 0.268, 0.8213], ["O", 0.1258, 0.2966, 0.604], ["Ge", 0.82, 0.0429, 0.8326], ["O", 0.372, 0.1213, 0.7714], ["N", 0.2033, 0.972, 0.8632], ["Ge", 0.0046, 0.3382, 0.6184], ["O", 0.4126, 0.1077, 0.9076], ["N", 0.8107, 0.1624, 0.8577], ["Ta", 0.3955, 0.4571, 0.7935], ["O", 0.8499, 0.1745, 0.9646], ["O", 0.1172, 0.9716, 0.8036], ["N", 0.9947, 0.483, 0.6056], ["O", 0.2319, 0.4949, 0.8808], ["Ge", 0.0313, 0.8781, 0.7182], ["O", 0.6975, 0.8697, 0.6063], ["O", 0.7302, 0.7144, 0.7596], ["O", 0.1361, 0.6655, 0.7073], ["Ge", 0.5397, 0.55, 0.6749], ["Ge", 0.7986, 0.1356, 0.7716], ["Ta", 0.9933, 0.6902, 0.9452], ["Ge", 0.957, 0.5782, 0.7155], ["Ge", 0.5691, 0.2726, 0.9022], ["O", 0.1033, 0.8862, 0.6858], ["Ge", 0.565, 0.9114, 0.7391], ["O", 0.8116, 0.643, 0.9599], ["O", 0.1061, 0.4053, 0.651], ["O", 0.8429, 0.0531, 0.9156], ["Ta", 0.2137, 0.1638, 0.6281], ["O", 0.6861, 0.4443, 0.7733], ["O", 0.8694, 0.2291, 0.6778], ["Ge", 0.5041, 0.8774, 0.9501], ["O", 0.6685, 0.8811, 0.9623], ["O", 0.3242, 0.6156, 0.6117], ["N", 0.499, 0.2685, 0.8674], ["O", 0.6679, 0.9761, 0.6545], ["Ge", 0.7374, 0.3647, 0.749], ["O", 0.9572, 0.9779, 0.9626], ["O", 0.7743, 0.509, 0.854], ["O", 0.3045, 0.1039, 0.6535], ["Ge", 0.6978, 0.0904, 0.6807], ["O", 0.3324, 0.3664, 0.6366], ["O", 0.6778, 0.3514, 0.9647], ["Ta", 0.7065, 0.0605, 0.8938]]}, "structure_after_r2scan": {"lattice_angstrom": [[9.567, 5.524, 0.0], [-9.567, 5.524, 0.0], [0.0, 0.0, 49.265]], "sites_fractional": [["Ga", 0.0005, 0.493, 0.568], ["Ga", 0.1687, 0.8277, 0.5692], ["Ga", 0.0046, 1.0, 0.5712], ["Ga", 0.1638, 0.3249, 0.5691], ["Ga", 0.333, 0.6557, 0.5741], ["Ga", 0.3298, 0.1634, 0.5668], ["Ga", 0.5082, 0.4877, 0.5695], ["Ga", 0.6672, 0.8315, 0.5697], ["Ga", 0.4992, 0.9966, 0.5708], ["Ga", 0.6622, 0.3388, 0.5679], ["Ga", 0.8379, 0.6636, 0.5703], ["Ga", 0.8318, 0.1633, 0.5672], ["N", 0.1715, 0.6599, 0.5568], ["N", 0.3337, 0.9958, 0.557], ["N", 0.163, 0.1624, 0.5547], ["N", 0.3387, 0.4932, 0.559], ["N", 0.4953, 0.8255, 0.5579], ["N", 0.4965, 0.3254, 0.5533], ["N", 0.6697, 0.6639, 0.5581], ["N", 0.8359, 0.9971, 0.5564], ["N", 0.6645, 0.1689, 0.557], ["N", 0.8347, 0.4986, 0.556], ["N", 0.0008, 0.8306, 0.5573], ["N", 0.9996, 0.3282, 0.5553], ["Ga", 0.1685, 0.666, 0.5173], ["Ga", 0.3338, 0.9994, 0.5171], ["Ga", 0.1654, 0.166, 0.5162], ["Ga", 0.3342, 0.4997, 0.518], ["Ga", 0.4982, 0.8314, 0.5179], ["Ga", 0.4994, 0.3327, 0.5151], ["Ga", 0.6675, 0.6667, 0.5174], ["Ga", 0.8346, 0.9995, 0.517], ["Ga", 0.6657, 0.167, 0.517], ["Ga", 0.8337, 0.5003, 0.5165], ["Ga", 0.0, 0.8336, 0.5174], ["Ga", 0.0001, 0.3328, 0.5162], ["N", 0.0, 0.5, 0.5038], ["N", 0.1667, 0.8333, 0.5038], ["N", 0.0, 0.0, 0.5038], ["N", 0.1667, 0.3333, 0.5038], ["N", 0.3333, 0.6667, 0.5038], ["N", 0.3333, 0.1667, 0.5038], ["N", 0.5, 0.5, 0.5038], ["N", 0.6667, 0.8333, 0.5038], ["N", 0.5, 0.0, 0.5038], ["N", 0.6667, 0.3333, 0.5038], ["N", 0.8333, 0.6667, 0.5038], ["N", 0.8333, 0.1667, 0.5038], ["Ga", 0.0, 0.5, 0.4641], ["Ga", 0.1667, 0.8333, 0.4641], ["Ga", 0.0, 0.0, 0.4641], ["Ga", 0.1667, 0.3333, 0.4641], ["Ga", 0.3333, 0.6667, 0.4641], ["Ga", 0.3333, 0.1667, 0.4641], ["Ga", 0.5, 0.5, 0.4641], ["Ga", 0.6667, 0.8333, 0.4641], ["Ga", 0.5, 0.0, 0.4641], ["Ga", 0.6667, 0.3333, 0.4641], ["Ga", 0.8333, 0.6667, 0.4641], ["Ga", 0.8333, 0.1667, 0.4641], ["N", 0.1667, 0.6667, 0.4511], ["N", 0.3333, 1.0, 0.4511], ["N", 0.1667, 0.1667, 0.4511], ["N", 0.3333, 0.5, 0.4511], ["N", 0.5, 0.8333, 0.4511], ["N", 0.5, 0.3333, 0.4511], ["N", 0.6667, 0.6667, 0.4511], ["N", 0.8333, 1.0, 0.4511], ["N", 0.6667, 0.1667, 0.4511], ["N", 0.8333, 0.5, 0.4511], ["N", 0.0, 0.8333, 0.4511], ["N", 1.0, 0.3333, 0.4511], ["Ga", 0.1667, 0.6667, 0.4114], ["Ga", 0.3333, 1.0, 0.4114], ["Ga", 0.1667, 0.1667, 0.4114], ["Ga", 0.3333, 0.5, 0.4114], ["Ga", 0.5, 0.8333, 0.4114], ["Ga", 0.5, 0.3333, 0.4114], ["Ga", 0.6667, 0.6667, 0.4114], ["Ga", 0.8333, 1.0, 0.4114], ["Ga", 0.6667, 0.1667, 0.4114], ["Ga", 0.8333, 0.5, 0.4114], ["Ga", 0.0, 0.8333, 0.4114], ["Ga", 1.0, 0.3333, 0.4114], ["N", 0.0, 0.5, 0.3984], ["N", 0.1667, 0.8333, 0.3984], ["N", 0.0, 0.0, 0.3984], ["N", 0.1667, 0.3333, 0.3984], ["N", 0.3333, 0.6667, 0.3984], ["N", 0.3333, 0.1667, 0.3984], ["N", 0.5, 0.5, 0.3984], ["N", 0.6667, 0.8333, 0.3984], ["N", 0.5, 0.0, 0.3984], ["N", 0.6667, 0.3333, 0.3984], ["N", 0.8333, 0.6667, 0.3984], ["N", 0.8333, 0.1667, 0.3984], ["Ga", 0.0, 0.5, 0.3587], ["Ga", 0.1667, 0.8333, 0.3587], ["Ga", 0.0, 0.0, 0.3587], ["Ga", 0.1667, 0.3333, 0.3587], ["Ga", 0.3333, 0.6667, 0.3587], ["Ga", 0.3333, 0.1667, 0.3587], ["Ga", 0.5, 0.5, 0.3587], ["Ga", 0.6667, 0.8333, 0.3587], ["Ga", 0.5, 0.0, 0.3587], ["Ga", 0.6667, 0.3333, 0.3587], ["Ga", 0.8333, 0.6667, 0.3587], ["Ga", 0.8333, 0.1667, 0.3587], ["N", 0.1667, 0.6667, 0.3457], ["N", 0.3333, 1.0, 0.3457], ["N", 0.1667, 0.1667, 0.3457], ["N", 0.3333, 0.5, 0.3457], ["N", 0.5, 0.8333, 0.3457], ["N", 0.5, 0.3333, 0.3457], ["N", 0.6667, 0.6667, 0.3457], ["N", 0.8333, 1.0, 0.3457], ["N", 0.6667, 0.1667, 0.3457], ["N", 0.8333, 0.5, 0.3457], ["N", 0.0, 0.8333, 0.3457], ["N", 1.0, 0.3333, 0.3457], ["H", 0.3333, 1.0, 0.325], ["H", 0.1667, 0.1667, 0.325], ["H", 0.3333, 0.5, 0.325], ["H", 0.5, 0.8333, 0.325], ["H", 0.6667, 0.6667, 0.325], ["H", 0.6667, 0.1667, 0.325], ["H", 0.8333, 0.5, 0.325], ["H", 0.0, 0.8333, 0.325], ["H", 1.0, 0.3333, 0.325], ["Ga", 0.0008, 0.5041, 0.9986], ["Ga", 0.1662, 0.8375, 0.0003], ["Ga", 0.9972, 0.002, 0.9995], ["Ga", 0.1654, 0.3367, 0.9999], ["Ga", 0.3376, 0.6725, 0.9983], ["Ga", 0.3318, 0.1713, 0.9988], ["Ga", 0.4969, 0.5011, 0.9995], ["Ga", 0.6661, 0.8401, 0.0013], ["Ga", 0.499, 0.0055, 0.0016], ["Ga", 0.6647, 0.3331, 0.0017], ["Ga", 0.8298, 0.6672, 0.001], ["Ga", 0.833, 0.1714, 0.0009], ["N", 0.1686, 0.6703, 0.0117], ["N", 0.3295, 0.004, 0.0128], ["N", 0.1627, 0.1675, 0.0128], ["N", 0.3339, 0.5056, 0.0128], ["N", 0.4999, 0.8369, 0.0139], ["N", 0.4985, 0.3355, 0.0138], ["N", 0.6655, 0.6704, 0.012], ["N", 0.8328, 0.0033, 0.0139], ["N", 0.6673, 0.1697, 0.0141], ["N", 0.8354, 0.5041, 0.013], ["N", 0.9966, 0.8341, 0.0127], ["N", 0.0006, 0.3403, 0.0125], ["Ga", 0.1674, 0.6668, 0.0519], ["Ga", 0.3326, 0.0011, 0.0525], ["Ga", 0.1663, 0.1667, 0.0522], ["Ga", 0.3336, 0.5011, 0.0522], ["Ga", 0.4995, 0.8332, 0.0529], ["Ga", 0.4992, 0.3332, 0.0527], ["Ga", 0.666, 0.6668, 0.0525], ["Ga", 0.8336, 0.0005, 0.053], ["Ga", 0.6669, 0.1669, 0.0532], ["Ga", 0.8342, 0.5004, 0.0527], ["Ga", 0.9995, 0.8339, 0.0526], ["Ga", 0.0006, 0.3347, 0.0524], ["N", 0.0, 0.5, 0.0657], ["N", 0.1667, 0.8333, 0.0657], ["N", 0.0, 0.0, 0.0657], ["N", 0.1667, 0.3333, 0.0657], ["N", 0.3333, 0.6667, 0.0657], ["N", 0.3333, 0.1667, 0.0657], ["N", 0.5, 0.5, 0.0657], ["N", 0.6667, 0.8333, 0.0657], ["N", 0.5, 0.0, 0.0657], ["N", 0.6667, 0.3333, 0.0657], ["N", 0.8333, 0.6667, 0.0657], ["N", 0.8333, 0.1667, 0.0657], ["Ga", 0.0, 0.5, 0.1054], ["Ga", 0.1667, 0.8333, 0.1054], ["Ga", 0.0, 0.0, 0.1054], ["Ga", 0.1667, 0.3333, 0.1054], ["Ga", 0.3333, 0.6667, 0.1054], ["Ga", 0.3333, 0.1667, 0.1054], ["Ga", 0.5, 0.5, 0.1054], ["Ga", 0.6667, 0.8333, 0.1054], ["Ga", 0.5, 0.0, 0.1054], ["Ga", 0.6667, 0.3333, 0.1054], ["Ga", 0.8333, 0.6667, 0.1054], ["Ga", 0.8333, 0.1667, 0.1054], ["N", 0.1667, 0.6667, 0.1184], ["N", 0.3333, 1.0, 0.1184], ["N", 0.1667, 0.1667, 0.1184], ["N", 0.3333, 0.5, 0.1184], ["N", 0.5, 0.8333, 0.1184], ["N", 0.5, 0.3333, 0.1184], ["N", 0.6667, 0.6667, 0.1184], ["N", 0.8333, 1.0, 0.1184], ["N", 0.6667, 0.1667, 0.1184], ["N", 0.8333, 0.5, 0.1184], ["N", 0.0, 0.8333, 0.1184], ["N", 1.0, 0.3333, 0.1184], ["Ga", 0.1667, 0.6667, 0.1582], ["Ga", 0.3333, 1.0, 0.1582], ["Ga", 0.1667, 0.1667, 0.1582], ["Ga", 0.3333, 0.5, 0.1582], ["Ga", 0.5, 0.8333, 0.1582], ["Ga", 0.5, 0.3333, 0.1582], ["Ga", 0.6667, 0.6667, 0.1582], ["Ga", 0.8333, 1.0, 0.1582], ["Ga", 0.6667, 0.1667, 0.1582], ["Ga", 0.8333, 0.5, 0.1582], ["Ga", 0.0, 0.8333, 0.1582], ["Ga", 1.0, 0.3333, 0.1582], ["N", 0.0, 0.5, 0.1711], ["N", 0.1667, 0.8333, 0.1711], ["N", 0.0, 0.0, 0.1711], ["N", 0.1667, 0.3333, 0.1711], ["N", 0.3333, 0.6667, 0.1711], ["N", 0.3333, 0.1667, 0.1711], ["N", 0.5, 0.5, 0.1711], ["N", 0.6667, 0.8333, 0.1711], ["N", 0.5, 0.0, 0.1711], ["N", 0.6667, 0.3333, 0.1711], ["N", 0.8333, 0.6667, 0.1711], ["N", 0.8333, 0.1667, 0.1711], ["Ga", 0.0, 0.5, 0.2109], ["Ga", 0.1667, 0.8333, 0.2109], ["Ga", 0.0, 0.0, 0.2109], ["Ga", 0.1667, 0.3333, 0.2109], ["Ga", 0.3333, 0.6667, 0.2109], ["Ga", 0.3333, 0.1667, 0.2109], ["Ga", 0.5, 0.5, 0.2109], ["Ga", 0.6667, 0.8333, 0.2109], ["Ga", 0.5, 0.0, 0.2109], ["Ga", 0.6667, 0.3333, 0.2109], ["Ga", 0.8333, 0.6667, 0.2109], ["Ga", 0.8333, 0.1667, 0.2109], ["N", 0.1667, 0.6667, 0.2239], ["N", 0.3333, 1.0, 0.2239], ["N", 0.1667, 0.1667, 0.2239], ["N", 0.3333, 0.5, 0.2239], ["N", 0.5, 0.8333, 0.2239], ["N", 0.5, 0.3333, 0.2239], ["N", 0.6667, 0.6667, 0.2239], ["N", 0.8333, 1.0, 0.2239], ["N", 0.6667, 0.1667, 0.2239], ["N", 0.8333, 0.5, 0.2239], ["N", 0.0, 0.8333, 0.2239], ["N", 1.0, 0.3333, 0.2239], ["H", 0.3333, 1.0, 0.2446], ["H", 0.1667, 0.1667, 0.2446], ["H", 0.3333, 0.5, 0.2446], ["H", 0.5, 0.8333, 0.2446], ["H", 0.6667, 0.6667, 0.2446], ["H", 0.6667, 0.1667, 0.2446], ["H", 0.8333, 0.5, 0.2446], ["H", 0.0, 0.8333, 0.2446], ["H", 1.0, 0.3333, 0.2446], ["Ge", 0.3266, 0.338, 0.9497], ["Ge", 0.8093, 0.2531, 0.8283], ["O", 0.8747, 0.6244, 0.7991], ["O", 0.83, 0.544, 0.6934], ["O", 0.6874, 0.2019, 0.9018], ["O", 0.934, 0.7208, 0.7367], ["O", 0.6853, 0.205, 0.7651], ["O", 0.6732, 0.2813, 0.7117], ["O", 0.3676, 0.6979, 0.8421], ["O", 0.0749, 0.6137, 0.8543], ["Ge", 0.0396, 0.1691, 0.7351], ["Ge", 0.2358, 0.6204, 0.8665], ["O", 0.9615, 0.7447, 0.8472], ["Ge", 0.8374, 0.021, 0.9507], ["O", 0.4064, 0.9283, 0.7396], ["O", 0.9076, 0.1977, 0.7455], ["Ge", 0.1021, 0.7638, 0.8755], ["O", 0.4934, 0.9839, 0.861], ["O", 0.5258, 0.0047, 0.6077], ["O", 0.3696, 0.7053, 0.9613], ["O", 0.3325, 0.2121, 0.6015], ["Ge", 0.1406, 0.3398, 0.9055], ["N", 0.573, 0.5289, 0.8042], ["N", 0.8535, 0.1504, 0.8044], ["O", 0.953, 0.9927, 0.7246], ["O", 0.7423, 0.408, 0.6471], ["O", 0.2611, 0.2106, 0.8081], ["Ge", 0.3885, 0.0765, 0.6746], ["O", 0.871, 0.6509, 0.6101], ["O", 0.5445, 0.9141, 0.9166], ["O", 0.1885, 0.3541, 0.9633], ["Ge", 0.2101, 0.0914, 0.7815], ["O", 0.1661, 0.8019, 0.6057], ["O", 0.4688, 0.7247, 0.7342], ["O", 0.1552, 0.195, 0.7616], ["O", 0.9236, 0.4581, 0.7412], ["O", 0.4935, 0.0036, 0.9651], ["Ge", 0.5962, 0.3444, 0.8402], ["O", 0.6588, 0.6206, 0.6471], ["N", 0.4989, 0.4879, 0.9608], ["O", 0.2979, 0.3377, 0.9147], ["Ge", 0.6699, 0.9953, 0.619], ["O", 0.2488, 0.7502, 0.8894], ["O", 0.6624, 0.9478, 0.7633], ["O", 0.1716, 0.9648, 0.7465], ["O", 0.8181, 0.1593, 0.6054], ["Ge", 0.0628, 0.9223, 0.8343], ["O", 0.2759, 0.4831, 0.8054], ["O", 0.5283, 0.3877, 0.6799], ["Ge", 0.7232, 0.5844, 0.7809], ["O", 0.1191, 0.2857, 0.7079], ["O", 0.6416, 0.8842, 0.8211], ["O", 0.574, 0.1601, 0.6685], ["Ge", 0.686, 0.3842, 0.6824], ["N", 0.5091, 0.4252, 0.8221], ["O", 0.4199, 0.4702, 0.7547], ["O", 0.0503, 0.6661, 0.6546], ["O", 0.6174, 0.6287, 0.7073], ["Ge", 0.3047, 0.515, 0.6404], ["Ge", 0.3772, 0.0486, 0.8707], ["Ge", 0.5245, 0.8486, 0.8481], ["O", 0.3692, 0.127, 0.7074], ["O", 0.6497, 0.9972, 0.7079], ["Ge", 0.0408, 0.2768, 0.6766], ["O", 0.0031, 0.5352, 0.96], ["O", 0.0002, 0.7103, 0.9058], ["O", 0.3238, 0.1878, 0.9621], ["Ge", 0.7121, 0.5237, 0.6279], ["O", 0.619, 0.4129, 0.9153], ["O", 0.4172, 0.6004, 0.6682], ["Ge", 0.154, 0.7814, 0.6796], ["O", 0.6177, 0.4449, 0.5978], ["O", 0.0547, 0.0249, 0.6071], ["O", 0.9464, 0.9828, 0.8393], ["O", 0.1205, 0.8236, 0.9629], ["O", 0.6406, 0.8635, 0.8737], ["O", 0.3314, 0.8955, 0.6734], ["Ge", 0.9053, 0.5675, 0.8316], ["Ge", 0.5484, 0.624, 0.7398], ["O", 0.0493, 0.1579, 0.6553], ["O", 0.9298, 0.4273, 0.8206], ["Ge", 0.6368, 0.4592, 0.9498], ["Ge", 0.3571, 0.0525, 0.739], ["Ge", 0.036, 0.6502, 0.6199], ["O", 0.6458, 0.2402, 0.8211], ["O", 0.1177, 0.2968, 0.6062], ["Ge", 0.8132, 0.019, 0.8312], ["O", 0.385, 0.1483, 0.7688], ["N", 0.1936, 0.9433, 0.8606], ["Ge", 0.9803, 0.3248, 0.6231], ["O", 0.3988, 0.0771, 0.9067], ["N", 0.8026, 0.1363, 0.8569], ["Ta", 0.3637, 0.4041, 0.7927], ["O", 0.8475, 0.1693, 0.9641], ["O", 0.1079, 0.9329, 0.7998], ["N", 0.9956, 0.4825, 0.6064], ["O", 0.2276, 0.4739, 0.8793], ["Ge", 0.0278, 0.8879, 0.7234], ["O", 0.6817, 0.8557, 0.6063], ["O", 0.6979, 0.7036, 0.7614], ["O", 0.1258, 0.668, 0.7069], ["Ge", 0.5457, 0.556, 0.6758], ["Ge", 0.7821, 0.1207, 0.7712], ["Ta", 0.9904, 0.6772, 0.9439], ["Ge", 0.9543, 0.5928, 0.7192], ["Ge", 0.5536, 0.2449, 0.9017], ["O", 0.0831, 0.8861, 0.6903], ["Ge", 0.5494, 0.9037, 0.7358], ["O", 0.8089, 0.6318, 0.9586], ["O", 0.1287, 0.438, 0.6563], ["O", 0.8353, 0.037, 0.9153], ["Ta", 0.1958, 0.1733, 0.6282], ["O", 0.6737, 0.4487, 0.7567], ["O", 0.8667, 0.2479, 0.6801], ["Ge", 0.5005, 0.8672, 0.9499], ["O", 0.6664, 0.8753, 0.9625], ["O", 0.3264, 0.6178, 0.6121], ["N", 0.4857, 0.2403, 0.8672], ["O", 0.6906, 0.9936, 0.6537], ["Ge", 0.742, 0.3484, 0.7443], ["O", 0.9554, 0.9742, 0.9627], ["O", 0.7565, 0.4827, 0.8528], ["O", 0.2835, 0.1036, 0.6528], ["Ge", 0.6942, 0.1015, 0.6796], ["O", 0.3277, 0.3718, 0.6387], ["O", 0.6747, 0.3418, 0.9649], ["Ta", 0.6972, 0.0387, 0.8929]]}, "definitions": "The barrier for holes is the channel's valence edge less the insulator's, and that for electrons is the insulator's conduction edge less the channel's. By our own rule, the glass's valence edge passes over one filled level for every 20 anions, which in oxides usually puts it 0.2 to 0.7 eV under the highest, and with nitrogen can put it further. Its conduction edge passes over up to as many empty levels that are spread over fewer than ten atoms.", "notes_on_the_results": {"known_limit": "Against 12 measured cases on GaN and SiC, ten of this method's conduction edges were within about 0.8 eV, as often high as low. MgO's was about 3 eV too low, and that of an oxide of Al and Ti 1.5 eV too high. So a change in the barrier for electrons between insulators was no better than predicting none. "}, "run_times": ["r²SCAN and HSE06 on the channel's crystal (4 atoms): 11 s on 16 vCPUs (Intel Xeon).", "melt, quench and vibrations of the glass with PET-MAD, 6 runs (115 atoms): 1,172 to 1,412 s each on 4 vCPUs (Intel Xeon).", "r²SCAN relaxation of the glass in the DFT code, 6 runs (115 atoms): 197 to 1,191 s each on 16 vCPUs (AMD EPYC, Intel Xeon).", "levels of the glass in the DFT code, once with HSE06 and twice with dielectric-dependent PBE0, 6 runs (115 atoms): 576 to 759 s each on 16 vCPUs (Intel Xeon).", "melt and quench of the insulator on the channel with PET-MAD, 10 runs (295 atoms): 1,053 to 1,930 s each on 16 vCPUs (AMD EPYC, Intel Xeon).", "r²SCAN relaxation of the stack in the DFT code, 10 runs (385 atoms): 405 to 1,532 s each on 16 vCPUs (AMD EPYC, Intel Xeon)."]}